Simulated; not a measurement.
{"formula": "LaPtF7", "space_group": "P2_1/c", "property": "relaxed structure and formation energy", "method": {"name": "r²SCAN", "program": "our DFT code", "known_error": "On oxides and halides in our tests, it missed measured formation enthalpies by 0.07 eV per atom and volumes by 1% on average. Its competing phases and elements may have used any of our builds. Put on one zero, their energies agreed within 0.13 meV per atom in nine of ten, but about one magnetic run in fifty ended in another state."}, "notes": ["A learned potential took the relaxation's first steps, and DFT finished it. No distortion of lower symmetry was looked for, except any that an order of spins or orbitals brings, so the crystal may be unstable against one.", "The values with spin–orbit coupling rest on a further run, with no atom moved. All the others leave it out. In our tests on six compounds, our DFT code and VASP differed by 0.01 eV per atom on average in the coupling's effect on the formation energy.", "The hull is built from a list of measured and predicted phases of these elements, in the same method. Most of those were relaxed by a learned potential and then loosely by DFT, which in a few left the potential's cell as it was.", "In our tests the cohesive energies of 22 transition metals missed by 0.4 eV per atom on average, and a compound carries its elements' errors in proportion.", "A label such as F1 counts that element's sites, in the structure's order.", "The formation energy is relative to double hcp La, fcc Pt and F₂ molecules.", "Our list of phases has no other structure of this formula, so none was compared.", "In our tests on compounds of Rh, Ir, Pd, Pt or Au with oxygen or a halogen, the gap in r²SCAN was typically 30 to 50% narrower than HSE06's, which may itself be too wide.", "With spin–orbit coupling a gap in r²SCAN is usually too narrow, so it needn't be nearer the real one than the gap without."], "caution": "Some of these results are doubtful; see the notes after them.", "structure": {"cell": {"a": 9.257, "b": 5.623, "c": 12.416, "beta": 118.45}, "sites": [["La", "4e", 0.1896, 0.2387, 0.2637], ["Pt", "4e", 0.2732, 0.7441, 0.0421], ["F", "4e", 0.0353, 0.7429, 0.9519], ["F", "4e", 0.0376, 0.608, 0.7303], ["F", "4e", 0.2608, 0.5644, 0.1707], ["F", "4e", 0.2717, 0.0337, 0.1262], ["F", "4e", 0.2799, 0.0495, 0.4624], ["F", "4e", 0.2893, 0.5728, 0.4159], ["F", "4e", 0.489, 0.2364, 0.3645]], "relaxed_in": "r²SCAN", "before_relaxation": {"source": "a guess, made by putting other elements into another crystal's structure, and relaxing or resizing it with learned potentials", "space_group": "P2_1/c", "cell": {"a": 9.249, "b": 5.606, "c": 12.401, "beta": 118.52}, "sites": [["La", "4e", 0.1878, 0.2367, 0.2622], ["Pt", "4e", 0.2736, 0.743, 0.0422], ["F", "4e", 0.0345, 0.738, 0.9527], ["F", "4e", 0.0391, 0.617, 0.728], ["F", "4e", 0.2648, 0.5676, 0.1741], ["F", "4e", 0.2735, 0.0368, 0.1254], ["F", "4e", 0.2783, 0.0547, 0.463], ["F", "4e", 0.2852, 0.577, 0.4126], ["F", "4e", 0.4874, 0.2372, 0.3654]]}}, "values": {"formation_energy_eV_per_atom": -2.859, "energy_above_hull_meV_per_atom": 0, "cohesive_energy_eV_per_atom": 4.61, "band_gap_eV": 3.11, "gap_is_direct": false, "least_direct_gap_eV": 3.12, "density_g_per_cm3": 5.46, "volume_Å3_per_atom": 15.78, "magnetic_order": "none", "formation_energy_with_spin_orbit_eV_per_atom": -2.877, "band_gap_with_spin_orbit_eV": 2.88, "least_direct_gap_with_spin_orbit_eV": 2.88, "dimensions_of_bonding": 3, "is_polar": false, "nearest_neighbours_Å": {"Pt–F": 1.94, "La–F": 2.31}, "neighbours": {"La": "8 F at 2.31 to 2.51 Å", "Pt": "6 F at 1.94 Å [PtF₆ octahedron]", "F1, F3, F4, F5, F6 and F7": "1 Pt at 1.94 Å and 1 La at 2.42 to 2.51 Å", "F2": "2 La at 2.31 and 2.32 Å (142° apart)"}, "lowest_mixture_of_other_formulas": [{"formula": "PtF4", "space_group": "Fdd2", "share_of_atoms": 0.556, "formation_energy_eV_per_atom": -1.44, "structure_is_from": "the Materials Project"}, {"formula": "LaF3", "space_group": "P-3c1", "share_of_atoms": 0.444, "formation_energy_eV_per_atom": -4.508, "structure_is_from": "the Materials Project"}], "energy_above_that_mixture_meV_per_atom": -56}, "notes_on_the_results": {"notes": ["Through its 8 F, La shares corners with 2 La and 6 Pt. Through its 6 F, Pt shares corners with 6 La.", "The relaxed crystal is itself among the listed phases, one built by analogy with a form of PrPtF₇.", "No moments survive from a start with parallel spins.", "The band gap is indirect, from a point near k = (0.5, 0.4, 0) to Γ. The least direct gap lies at Γ. Here k is in the reciprocal axes of the conventional cell.", "Its band edges weren't searched for again with spin–orbit coupling, so its gap with that may be too wide."]}, "run_times": {"relaxation_and_ground_state": ["The learned potential PET-MAD, first guess at the structure, which DFT may not use (36 atoms): 12 s on 4 vCPUs (AMD EPYC).", "Our DFT code, r²SCAN single point, 2 runs (36 atoms): 15 s (24 k-points, spin-polarised) and 16 s (72 k-points) on 16 vCPUs (AMD EPYC).", "Our DFT code, r²SCAN single point (36 atoms, 12 k-points): 15 s on 4 vCPUs (AMD EPYC).", "Our DFT code, r²SCAN relaxation (36 atoms, 24 k-points, 6 steps): 20 s on 16 vCPUs (AMD EPYC).", "Our DFT code, r²SCAN single point with band energies, 2 runs (36 atoms, 24 k-points): 15 s (bands at 29 k-points) and 21 s (bands at 57 k-points) on 16 vCPUs (AMD EPYC).", "Our DFT code, r²SCAN+SOC single point with band energies (36 atoms, 12 k-points, bands at 14 k-points): 28 s on 16 vCPUs (AMD EPYC).", "Together these used 32 vCPU-minutes."]}}